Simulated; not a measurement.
{"formula": "Ba2MnHfTe5", "space_group": "Cmc2_1", "property": "effective masses", "method": {"name": "r²SCAN+rVV10 without spin–orbit coupling or phonons, as the bare bands' conductivity masses, averaged over each edge's carriers at 300 K", "program": "The DFT code and BoltzTraP2 26.3.1", "known_error": "We have no test on magnets, whose masses depend strongly on the functional."}, "notes": ["A carrier's mass is the harmonic mean over directions.", "The distance to the next band is the least at one k-point, among the states within 0.1 eV of the edge.", "The masses are averaged over magnetic domains.", "Spin–orbit coupling on its heavy atoms can change the masses markedly.", "The moments are held in their order, which a real crystal may have lost at 300 K. Another order, even of nearly the same energy, can halve or double a heavy mass.", "The remaining notes are on the crystal's structure and ground state.", "Without a U, the gap in r²SCAN+rVV10 of a compound with moments on an open d shell can be several times too narrow.", "With spin–orbit coupling a gap in r²SCAN+rVV10 is usually too narrow, so it needn't be nearer the real one than the gap without.", "r²SCAN+rVV10 can choose the wrong magnetic order, or give one to a crystal that really has none."], "caution": "Some of these results are doubtful; see the notes after them.", "structure": {"cell": {"a": 4.433, "b": 19.961, "c": 13.895}, "sites": [["Ba", "4a", 0, 0.1248, 0], ["Ba", "4a", 0, 0.1145, 0.3745], ["Mn", "4a", 0, 0.433, 0.1248], ["Hf", "4a", 0, 0.2045, 0.7059], ["Te", "4a", 0, 0.06, 0.735], ["Te", "4a", 0, 0.3018, 0.0601], ["Te", "4a", 0, 0.2879, 0.3434], ["Te", "4a", 0, 0.3469, 0.6902], ["Te", "4a", 0, 0.4998, 0.9605]], "relaxed_in": "r²SCAN+rVV10", "starting_structure": "a calculated one from the Alexandria database"}, "values": {"electron_mass_mₑ": 0.45, "electron_masses_by_direction_mₑ": {"along a": 0.18, "along c": 1.1, "along b": 3.3}, "electron_density_of_states_mass_mₑ": 0.75, "effective_density_of_conduction_states_at_300_K_per_cm3": 1.6e+19, "distance_to_the_next_conduction_band_of_its_spin_eV": 0.16, "hole_mass_mₑ": 1.2, "hole_masses_by_direction_mₑ": {"along c": 0.81, "along b": 1.2, "along a": 1.9}, "hole_density_of_states_mass_mₑ": 1.4, "effective_density_of_valence_states_at_300_K_per_cm3": 4e+19, "distance_to_the_next_valence_band_of_its_spin_eV": 0.03}, "ground_state": {"method": "r²SCAN+rVV10", "program": "dft", "energy_above_hull_meV_per_atom": 38, "magnetic_order": "antiferromagnetic"}, "notes_on_the_results": {"notes": ["The gap of these bands, 0.47 eV, is well under HSE06's, 0.80, so a light band's mass is probably too light.", "The real crystal may be a metal, without these band edges.", "The magnetic cell is twice as large as the crystal's primitive cell. That folds the bands, so the next band can be the same one, brought from another wavevector.", "The remaining notes are on the crystal's structure and ground state.", "The crystal's relaxation moved far from the starting structure.", "The ground state's band edges weren't searched for again with spin–orbit coupling, so its gap with that may be too wide."]}, "run_times": {"this_property": ["r²SCAN+rVV10 single point with band energies, 9 runs (36 atoms, 40 k-points, spin-polarised): from 69 s (bands at 1 k-point) to 24 min (bands at 160 k-points) on 16 vCPUs, summing to 2.3 h.", "BoltzTraP2, band interpolation and Boltzmann transport (36 atoms, 16 bands, 631 irreducible k-points): 12 s on 4 vCPUs (AMD EPYC).", "Together these used 37 vCPU-hours."]}}